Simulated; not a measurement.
{"formula": "YbH2", "space_group": "Fm-3m", "property": "band gap", "method": {"name": "HSE06, without phonons or spin–orbit coupling", "program": "dft", "known_error": "In our tests HSE06 closed several narrow gaps, of up to 0.3 eV, and an optical one of 0.75 eV. A zero can also be false where the real crystal has a lower symmetry."}, "notes": ["The remaining notes are on the crystal's structure and ground state.", "r²SCAN binds trivalent Yb too weakly, by about 0.6 eV for each Yb atom beyond its usual error, and divalent YbCl₂ by 0.4, in our tests against measurement. It also puts Yb's filled 4f levels too high, which narrows the gap of a compound of divalent Yb or closes it."], "caution": "Some of these results are doubtful; see the notes after them.", "values": {"band_gap_eV": 0.0}, "structure": {"cell": {"a": 5.217}, "sites": [["Yb", "4a", 0, 0, 0], ["H", "8c", 0.25, 0.25, 0.25]], "relaxed_in": "r²SCAN", "starting_structure": "a calculated one from the Materials Project"}, "ground_state": {"method": "r²SCAN", "program": "dft", "energy_above_hull_meV_per_atom": 0, "band_gap_eV": 0.0, "band_gap_with_spin_orbit_eV": 0.0, "magnetic_order": "antiferromagnetic", "kind_of_order_is_decided_in_this_method": false}, "notes_on_the_results": {"notes": ["HSE06 loses the moments that r²SCAN has, so its result is for a state without any.", "The remaining notes are on the crystal's structure and ground state.", "The magnetic order is undecided, since the lowest states are too close to rank with confidence. DFT often gives a metal weak moments that the real one lacks, so this one's may not be real.", "Spin–orbit coupling takes the ground state's density of states at the Fermi level from 1.13 to 1.55 per eV per atom. So large a change may come from a sharp peak, and is then unreliable."]}, "run_times": {"this_property": ["HSE06 single point with band energies (6 atoms, 256 k-points, bands at 5 k-points, spin-polarised): 2.1 min on 16 vCPUs (AMD EPYC)."]}}